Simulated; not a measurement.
{"formula": "Na4Mn3TiS8", "space_group": "R-3m", "property": "relaxed structure and formation energy", "method": {"name": "r²SCAN", "program": "dft", "known_error": "On magnetic metals in our tests, it missed measured formation enthalpies by 0.08 eV per atom and volumes by 2% on average. Its competing phases and elements may have used any of our builds. Put on one zero, their energies agreed within 0.13 meV per atom in nine of ten, but about one magnetic run in fifty ended in another state."}, "notes": ["A learned potential took the relaxation's first steps, and DFT finished it. No distortion of lower symmetry was looked for, except any that an order of spins or orbitals brings, so the crystal may be unstable against one.", "The hull is built from a list of measured and predicted phases of these elements, in the same method. Most of those were relaxed by a learned potential and then loosely by DFT, which in a few left the potential's cell as it was.", "In our tests the cohesive energies of 22 transition metals missed by 0.4 eV per atom on average, and a compound carries its elements' errors in proportion.", "The states at the Fermi level are averaged over about 0.1 eV.", "A label such as Na1 counts that element's sites, in the structure's order.", "The formation energy is relative to bcc Na, antiferromagnetic δ-Mn (lower in r²SCAN than its usual form), ω-Ti (lower in r²SCAN than its usual form) and orthorhombic S₈.", "Our list of phases has no other structure of this formula, so none was compared.", "Without a U, r²SCAN can turn an insulating sulfide or selenide with moments into a metal, as r²SCAN did GaV₄S₈ in our tests, though most such metals had no gap in HSE06 either.", "r²SCAN can give a metal moments that are too large, or that the real one lacks, and can choose the wrong order."], "caution": "Some of these results are doubtful; see the notes after them.", "values": {"formation_energy_eV_per_atom": -1.264, "energy_above_hull_meV_per_atom": 14, "cohesive_energy_eV_per_atom": 3.91, "band_gap_eV": 0.0, "states_at_fermi_level_per_eV_per_atom": 0.24, "unenhanced_sommerfeld_coefficient_mJ_per_K2_per_mol_of_atoms": 0.56, "density_g_per_cm3": 3.13, "volume_Å3_per_atom": 18.63, "magnetic_order": "ferrimagnetic", "kind_of_order_is_decided_in_this_method": false, "net_moment_μB_per_formula_unit": 3.82, "dimensions_of_bonding": 3, "is_polar": false, "nearest_neighbours_Å": {"Ti–S": 2.46, "Mn–S": 2.47, "Na–S": 2.81}, "neighbours": {"Na1": "6 S at 2.86 Å [NaS₆ octahedron, angles 81 to 99°]", "Na2": "6 S (4 at 2.81 and 2 at 2.87 Å) [NaS₆ octahedron, angles 78 to 102°]", "Mn": "6 S (2 at 2.47 and 4 at 2.52 Å) [MnS₆ octahedron, angles 85 to 95°]", "Ti": "6 S at 2.46 Å [TiS₆ octahedron]", "S1": "3 Mn at 2.47 Å and 3 Na at 2.87 Å", "S2": "1 Ti at 2.46 Å, 2 Mn at 2.52 Å and 3 Na (2 at 2.81 and 1 at 2.86 Å)"}, "shortest_distances_of_other_pairs_Å": {"Na–Na": 3.64, "Mn–Mn": 3.64, "Mn–Ti": 3.64, "Na–Mn": 3.87, "Na–Ti": 3.87}, "lowest_mixture_of_other_formulas": [{"formula": "NaMnS2", "space_group": "Pmn2_1", "share_of_atoms": 0.5, "formation_energy_eV_per_atom": -1.146, "structure_is_by_analogy": true}, {"formula": "Na2TiS3", "space_group": "C2/m", "share_of_atoms": 0.375, "formation_energy_eV_per_atom": -1.505, "structure_is_by_analogy": true}, {"formula": "MnS", "space_group": "F-43m", "share_of_atoms": 0.125, "formation_energy_eV_per_atom": -1.12, "structure_is_from": "the Materials Project"}], "energy_above_that_mixture_meV_per_atom": 14}, "structure": {"cell": {"a": 7.274, "c": 19.513}, "sites": [["Na", "3a", 0, 0, 0], ["Na", "9e", 0.5, 0, 0], ["Mn", "9d", 0.5, 0, 0.5], ["Ti", "3b", 0, 0, 0.5], ["S", "6c", 0, 0, 0.2331], ["S", "18h", 0.1627, 0.8373, 0.5699]], "relaxed_in": "r²SCAN", "before_relaxation": {"source": "a calculated one from the Alexandria database", "space_group": "R-3m", "cell": {"a": 7.271, "c": 19.692}, "sites": [["Na", "3a", 0, 0, 0], ["Na", "9e", 0.5, 0, 0], ["Mn", "9d", 0.5, 0, 0.5], ["Ti", "3b", 0, 0, 0.5], ["S", "6c", 0, 0, 0.2334], ["S", "18h", 0.1644, 0.8356, 0.5684]]}}, "notes_on_the_results": {"notes": ["Through its 6 S, Na1 shares edges with 6 Na and 6 Mn, and corners with 6 Ti. Through its 6 S, Na2 shares edges with 6 Na, 4 Mn and 2 Ti, and corners with 6 Mn. Through its 6 S, Mn shares edges with 6 Na, 4 Mn and 2 Ti, and corners with 6 Na. Through its 6 S, Ti shares edges with 6 Na and 6 Mn, and corners with 6 Na.", "The MnS in the mixture lies 45 meV per atom below its usual form, which is in space group Fm-3m (COD 9008675).", "The magnetic order is undecided, since the lowest states are too close to rank with confidence.", "In its magnetic order, a distortion strains the crystal by up to 2.0% and shifts atoms by up to 0.07 Å, which is averaged out in the structure that is given. Before that averaging, 2/3 of Mn has 6 S (2 at 2.41, 2 at 2.49 and 2 at 2.60 Å) and 1/3 has 6 S (2 at 2.41 and 4 at 2.57 Å)."]}, "run_times": {"relaxation_and_ground_state": ["The learned potential PET-OMat, first guess at the structure, which DFT may not use (16 atoms): 8 s on 4 vCPUs (AMD EPYC).", "r²SCAN single point (16 atoms, 50 k-points, spin-polarised): 19 s on 4 vCPUs (Intel Xeon).", "r²SCAN single point, 15 runs (spin-polarised): from 7 s (16 atoms, 196 k-points, light settings) to 3.6 min (32 atoms, 400 k-points) on 16 vCPUs, summing to 11 min.", "r²SCAN relaxation, 3 runs (spin-polarised): from 17 s (16 atoms, 162 k-points, 6 steps) to 74 s (32 atoms, 64 k-points, 9 steps) on 16 vCPUs, summing to 2.7 min.", "r²SCAN single point with band energies (16 atoms, 800 k-points, bands at 239 k-points, spin-polarised): 1.8 min on 16 vCPUs (Intel Xeon).", "Together these used 4.3 vCPU-hours."]}}